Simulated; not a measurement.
{"formula": "TlMnScF6", "space_group": "P312", "property": "relaxed structure and formation energy", "method": {"name": "r²SCAN+U (U = 1.7 eV on Mn)", "program": "our DFT code", "known_error": "On oxides and halides with a U in our tests, it missed measured formation enthalpies by 0.03 eV per atom and volumes by 1% on average. Its competing phases and elements may have used any of our builds. Put on one zero, their energies agreed within 0.13 meV per atom in nine of ten, but about one magnetic run in fifty ended in another state."}, "notes": ["A learned potential took the relaxation's first steps, and DFT finished it. No distortion of lower symmetry was looked for, except any that an order of spins or orbitals brings, so the crystal may be unstable against one.", "The values with spin–orbit coupling rest on a further run, with no atom moved and the spins started along c. All the others leave it out. In our tests on six compounds, our DFT code and VASP differed by 0.01 eV per atom on average in the coupling's effect on the formation energy.", "The hull is built from a list of measured and predicted phases of these elements, in the same method. Most of those were relaxed by a learned potential and then loosely by DFT, which in a few left the potential's cell as it was.", "The energies of the metals with a U, and of O₂, F₂ and Cl₂, each have a shift that is fitted to measured formation enthalpies.", "In our tests on fluorides of Cr and Co, the method favoured the metal's higher valence by about 0.2 eV per metal atom, which bears on the energy above the hull.", "Our list of phases has no other structure of this formula, so none was compared.", "In our tests on five chlorides and bromides, the gap in r²SCAN with a U was up to 1.5 eV too narrow. We have tested no fluoride, whose gap may be several eV too narrow.", "With spin–orbit coupling a gap in r²SCAN+U is usually too narrow, so it needn't be nearer the real one than the gap without.", "r²SCAN+U can choose the wrong magnetic order, or give one to a crystal that really has none."], "caution": "Some of these results are doubtful; see the notes after them.", "structure": {"cell": {"a": 5.632, "c": 5.809}, "sites": [["Tl", "1a", 0, 0, 0], ["Mn", "1d", "1/3", "2/3", 0.5], ["Sc", "1f", "2/3", "1/3", 0.5], ["F", "6l", 0.3912, 0.0133, 0.6918]], "relaxed_in": "r²SCAN+U (U = 1.7 eV on Mn)", "before_relaxation": {"source": "a calculated one from the Alexandria database", "space_group": "P312", "cell": {"a": 5.704, "c": 5.902}, "sites": [["Tl", "1a", 0, 0, 0], ["Mn", "1d", "1/3", "2/3", 0.5], ["Sc", "1f", "2/3", "1/3", 0.5], ["F", "6l", 0.3913, 0.0142, 0.6907]]}}, "values": {"formation_energy_eV_per_atom": -3.294, "energy_above_hull_meV_per_atom": 46, "band_gap_eV": 4.34, "gap_is_direct": false, "least_direct_gap_eV": 4.43, "density_g_per_cm3": 4.35, "volume_Å3_per_atom": 17.73, "magnetic_order": "ferromagnetic", "kind_of_order_is_decided_in_this_method": false, "net_moment_μB_per_formula_unit": 5.0, "formation_energy_with_spin_orbit_eV_per_atom": -3.27, "band_gap_with_spin_orbit_eV": 4.14, "dimensions_of_bonding": 3, "is_polar": false, "nearest_neighbours_Å": {"Sc–F": 2.03, "Mn–F": 2.13, "Tl–F": 2.81}, "neighbours": {"Tl": "6 F at 2.81 Å [TlF₆ octahedron, angles 84 to 98°]", "Mn": "6 F at 2.13 Å [MnF₆ octahedron, angles 75 to 97°]", "Sc": "6 F at 2.03 Å [ScF₆ octahedron, angles 79 to 97°]", "F": "1 Sc at 2.03 Å, 1 Mn at 2.13 Å (Sc–F–Mn 103°) and 1 Tl at 2.81 Å"}, "shortest_distances_of_other_pairs_Å": {"Mn–Sc": 3.25}, "lowest_mixture_of_other_formulas": [{"formula": "TlSc2F7", "space_group": "Cmmm", "share_of_atoms": 0.556, "formation_energy_eV_per_atom": -3.835, "structure_is_from": "Alexandria"}, {"formula": "TlMnF3", "space_group": "Pm-3m", "share_of_atoms": 0.278, "formation_energy_eV_per_atom": -2.581, "structure_is_from": "the Materials Project"}, {"formula": "MnF2", "space_group": "P4_2/mnm", "share_of_atoms": 0.167, "formation_energy_eV_per_atom": -2.953, "structure_is_from": "the Materials Project"}], "energy_above_that_mixture_meV_per_atom": 46}, "notes_on_the_results": {"notes": ["The lowest orders that were compared lie within 1 meV per magnetic atom of each other, so in this method the crystal would order only below about 10 K, if at all, unless other pairs of spins couple more strongly.", "Through its 6 F, Tl shares corners with 6 Mn and 6 Sc. Through its 6 F, Mn shares edges with 3 Sc, and corners with 6 Tl. Through its 6 F, Sc shares edges with 3 Mn, and corners with 6 Tl.", "The formation energy is relative to hcp Tl, Mn's fitted energy, hcp Sc (ferromagnetic in r²SCAN, unlike the real metal; the moments lower that metal by about 40 meV per Sc atom) and F₂'s fitted energy.", "The magnetic order is undecided, since the lowest states are too close to rank with confidence.", "The gap depends on the order: in r²SCAN+U and on the same k-points, another state, with opposed spins and no net moment, has a gap that is 0.19 eV wider.", "Occupations of the d shells' natural orbitals, out of 1 for each spin, with U = 1.7 eV on Mn: Mn, majority 1.00 × 3, 0.99 × 2 and minority 0.07 × 2, 0.03 × 2, 0.02.", "The band gap is indirect, from a point near k = (0.66, −0.33, 0.27) to A. Both edges of the gap belong to the majority spin. The least direct gap within one spin lies at A. Here k is in the reciprocal axes of the conventional cell."]}, "run_times": {"relaxation_and_ground_state": ["The learned potential PET-OMat, first guess at the structure, which DFT may not use (9 atoms): 7 s on 4 vCPUs (AMD EPYC).", "Our DFT code, r²SCAN+U single point, 5 runs (spin-polarised): from 7 s (9 atoms, 4×4×4 k-mesh, light settings) to 17 s (18 atoms, 32 k-points, light settings) on 4 vCPUs, summing to 65 s.", "Our DFT code, r²SCAN+U relaxation (9 atoms, 4×4×4 k-mesh, spin-polarised, 7 steps): 21 s on 4 vCPUs (Intel Xeon).", "Our DFT code, r²SCAN+U relaxation, 3 runs (spin-polarised, 2 steps): from 13 s (9 atoms, 392 k-points) to 25 s (18 atoms, 196 k-points) on 16 vCPUs (Intel Xeon), summing to 52 s.", "Our DFT code, r²SCAN+U single point with band energies, 3 runs (9 atoms, 392 k-points, spin-polarised): from 7 s (bands at 32 k-points) to 15 s (bands at 67 k-points) on 16 vCPUs, summing to 30 s.", "Our DFT code, r²SCAN+U single point with band energies (9 atoms, 4×4×4 k-mesh, bands at 14 k-points, spin-polarised): 10 s on 4 vCPUs (AMD EPYC).", "Our DFT code, r²SCAN+U+SOC single point with band energies (9 atoms, 4×4×4 k-mesh, bands at 14 k-points): 25 s on 4 vCPUs (Intel Xeon).", "Our DFT code, r²SCAN+U+SOC single point with band energies (9 atoms, 4×4×4 k-mesh, with a search for the band edges over many further k-points): 17 s on 16 vCPUs (Intel Xeon).", "Together these used 35 vCPU-minutes."]}}